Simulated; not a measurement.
{"formula": "Cs2SiS3", "space_group": "C2/m", "property": "effective masses", "method": {"name": "r²SCAN+rVV10 without spin–orbit coupling or phonons, as the bare bands' conductivity masses, averaged over each edge's carriers at 300 K", "program": "The DFT code and BoltzTraP2 26.3.1", "known_error": "We have no test on bands as narrow as its holes', whose masses depend strongly on the functional, and whose real carriers often hop as small polarons, while in our tests the electrons' masses of 12 semiconductors were 8% off HSE06's."}, "notes": ["A carrier's mass is the harmonic mean over directions.", "The distance to the next band is the least at one k-point, among the states within 0.1 eV of the edge.", "Coordinates of k are in the reciprocal axes of the conventional cell.", "The remaining notes are on the crystal's structure and ground state.", "The gap in r²SCAN+rVV10 is typically 20 to 30% too narrow, by our tests."], "values": {"electron_mass_mₑ": 1.5, "electron_masses_by_direction_mₑ": {"at 18° from [101]": 0.83, "along b": 2.4, "at 4° from [10−1]": 2.9}, "electron_density_of_states_mass_mₑ": 2.1, "effective_density_of_conduction_states_at_300_K_per_cm3": 7.4e+19, "conduction_bottom_at": "zone-boundary point k = (1, 0, −0.5)", "distance_to_the_next_conduction_band_eV": 0.28, "hole_mass_mₑ": 6.4, "hole_masses_by_direction_mₑ": {"along a": 3.9, "along b": 7.0, "normal to the ab plane": 14}, "hole_density_of_states_mass_mₑ": 7.9, "effective_density_of_valence_states_at_300_K_per_cm3": 5.6e+20, "valence_top_at": "Γ", "distance_to_the_next_valence_band_eV": 0.0}, "structure": {"cell": {"a": 13.57, "b": 7.123, "c": 9.83, "beta": 124.89}, "sites": [["Cs", "4i", 0.0782, 0, 0.3569], ["Cs", "4i", 0.2979, 0, 0.1865], ["Si", "4i", 0.3881, 0, 0.8252], ["S", "4g", 0, 0.2734, 0], ["S", "4i", 0.2186, 0, 0.7796], ["S", "4i", 0.392, 0, 0.6174]], "relaxed_in": "r²SCAN+rVV10", "starting_structure": "a calculated one from the Materials Project"}, "ground_state": {"method": "r²SCAN+rVV10", "program": "dft", "energy_above_hull_meV_per_atom": 0, "magnetic_order": "none"}, "run_times": {"this_property": ["r²SCAN+rVV10 single point with band energies, 5 runs (12 atoms, 30 k-points): from 6 s (bands at 44 k-points) to 19 s (bands at 266 k-points) on 16 vCPUs (AMD EPYC), summing to 76 s.", "BoltzTraP2, band interpolation and Boltzmann transport (12 atoms, 8 bands, 530 irreducible k-points): 4 s on 4 vCPUs (AMD EPYC).", "Together these used 21 vCPU-minutes."]}}